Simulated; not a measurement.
{"formula": "CdZn2Te3", "space_group": "Cc", "property": "self-trapping of a carrier as a small polaron", "of": {"carrier": "hole"}, "method": {"name": "r²SCAN+rVV10 supercell at one k-point, searched from several distortions in PBEsol, with the carrier's self-interaction avoided by taking its energy from an orbital of the distorted, neutral cell and its forces from a run with a twentieth of it", "program": "VASP 6.6.1, with our DFT code for the permittivities", "known_error": "In 34 cases in oxides and halides, of which only three were free holes, it agreed with measurement on whether a carrier traps itself."}, "notes": ["A starting distortion around a single atom was calculated for Te, and for no other element.", "Only a few of the crystal's bonds and sites were distorted, so a trap elsewhere isn't ruled out.", "The values leave out spin–orbit coupling.", "The remaining notes are on the crystal's structure and ground state.", "The gap in r²SCAN+rVV10 is typically 20 to 30% too narrow, by our tests.", "With spin–orbit coupling a gap in r²SCAN+rVV10 is usually too narrow, so it needn't be nearer the real one than the gap without."], "structure": {"cell": {"a": 7.614, "b": 13.23, "c": 7.596, "beta": 109.18}, "sites": [["Cd", "4a", 0, 0.086, 0], ["Zn", "4a", 0.0006, 0.4169, 0.0019], ["Zn", "4a", 0.0008, 0.2542, 0.5026], ["Te", "4a", 0.1092, 0.4183, 0.3699], ["Te", "4a", 0.133, 0.2598, 0.8716], ["Te", "4a", 0.1357, 0.0927, 0.3904]], "relaxed_in": "r²SCAN+rVV10", "starting_structure": "a calculated one from the Alexandria database"}, "values": {"trapping_energy_eV": 0.0}, "ground_state": {"method": "r²SCAN+rVV10", "program": "our DFT code", "energy_above_hull_meV_per_atom": 5, "magnetic_order": "none"}, "notes_on_the_results": {"notes": ["The supercell has 48 atoms, and its images lie 11.6 Å apart. In that cell, at one mean-value k-point, away from Γ, VASP relaxed five starting distortions with PBEsol, in which none bound the hole, and then the likeliest of them with r²SCAN+rVV10. In r²SCAN+rVV10, at that k-point, the undistorted cell's highest filled orbital is 81% on Te, 13% on Zn and 6% on Cd, counting only what lies within spheres about the atoms.", "No self-trapped hole was found. From the likeliest starting structure it spread too far to count as localised in both functionals, even when the forces that it exerts on the atoms were artificially increased. So the trapping energy is given as 0. A large polaron, wider than the cell, isn't ruled out."]}, "run_times": {"this_property": ["Our DFT code, r²SCAN single point, 2 runs (12 atoms): 14 s (3×3×3 k-mesh) and 1.9 min (5×5×5 k-mesh) on 4 vCPUs.", "Our DFT code, r²SCAN single point with band energies (12 atoms, 3×3×3 k-mesh, bands at 72 k-points): 14 s on 16 vCPUs (AMD EPYC).", "Our DFT code, r²SCAN single point with band energies (12 atoms, 3×3×3 k-mesh, bands at 5 k-points): 17 s on 4 vCPUs (Intel Xeon Platinum 8488C).", "Our DFT code, r²SCAN DFPT Γ-point phonons, permittivity and Born charges with their ground state (12 atoms, 36 k-points, 135-point k-mesh for the density and further k-points of its own for the field's response): 2.5 min on 16 vCPUs (AMD EPYC)."]}}